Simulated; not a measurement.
{"formula": "Cs2Sr2(CO3)3", "space_group": "I2_13", "property": "orbital make-up of the electronic states", "method": {"name": "r²SCAN, with Löwdin's projections of the states", "program": "our DFT code", "known_error": "In our tests on 61 crystals, our DFT code and VASP agreed within 0.05 eV on a centre and 1 point on a share nine times in ten, but another choice of orbitals often changes a share by 10 to 60% of itself, and typically moves a centre by 0.1 eV, or by 0.3 for an early metal's d and 0.7 for a metal's p."}, "notes": ["Our DFT code projects the states on free atoms' orbitals, made orthogonal by Löwdin's method, and our own script averages over energy, so counts and shares are approximate.", "A shell's centre is the mean energy of the middle 80% of its filled states, over all its element's atoms, and its marks are the means around their 10% and 90% points. Its count includes its share of the bonds, so a formally empty shell has one too.", "What a shell has below the lowest energy that is counted, as in the 2s bands of N, O and F, is left out, so its count can be short.", "Energies are from the valence-band top, and states are counted down to −12 eV, or −17 for Cs 5p. A shell may have gaps between its marks, so its centre is a mean and needn't be a level. Weight in a distant band can pull a mark far out, and the centre too.", "The shares of the highest filled and the lowest empty state are means over any states that are degenerate with them. Those within 0.3 eV can differ, since a flatter band nearby can outweigh that state.", "The empty d shell of Sr is projected on for the shares, and not for the counts.", "The empty d shell of Cs isn't projected on, so the other atoms' shares take in part of that weight.", "The d shell of Sr is wide enough to take in part of the neighbours' states, so its weight in the filled states can be too high.", "These states are calculated without spin–orbit coupling, which would split Cs 5p.", "The remaining notes are on the crystal's structure and ground state.", "The gap in r²SCAN is typically 20 to 30% too narrow, by our tests."], "caution": "Some of these results are doubtful; see the notes after them.", "structure": {"cell": {"a": 10.058}, "sites": [["Cs", "8a", 0.305, 0.305, 0.305], ["Sr", "8a", 0.0468, 0.0468, 0.0468], ["C", "12b", 0.3448, 0, 0.25], ["O", "12b", 0.4732, 0, 0.25], ["O", "24c", -0.0037, 0.3612, 0.2818]], "relaxed_in": "r²SCAN", "starting_structure": "a calculated one from the Materials Project"}, "values": {"filled_shells": {"Cs 5p": {"electrons_per_atom": 5.9, "centre_eV": -6.93, "lower_mark_eV": -7.9, "upper_mark_eV": -5.1}, "C 2p": {"electrons_per_atom": 1.4, "centre_eV": -5.66, "lower_mark_eV": -7.3, "upper_mark_eV": -4.9}, "O 2p": {"electrons_per_atom": 4.9, "centre_eV": -2.76, "lower_mark_eV": -6.7, "upper_mark_eV": -0.5}}, "shares_within_0.3_eV_of_the_valence_band_top_percent": {"O 2p": 95, "Sr 4d": 3, "the rest": 1}, "shares_within_0.3_eV_of_the_conduction_band_bottom_percent": {"C 2p": 28, "Sr 4d": 18, "O 2p": 14, "the rest": 40}, "shares_of_the_highest_filled_state_percent": {"O 2p": 97, "Sr 4d": 1, "the rest": 1}, "shares_of_the_lowest_empty_state_percent": {"C 2p": 29, "Sr 4d": 19, "O 2p": 14, "the rest": 39}}, "ground_state": {"method": "r²SCAN", "program": "our DFT code", "energy_above_hull_meV_per_atom": 2, "magnetic_order": "none"}, "notes_on_the_results": {"notes": ["The highest energy at which Cs 5p holds most of the states is −6.64 eV, and the next band begins 0.55 eV above that.", "The rest of the states lies in shells that aren't named, such as most elements' outer s, or in no orbital, as between the atoms. At the conduction-band bottom it is so large that the named shells are a poor description. Most metals' empty p shells aren't projected on, so their neighbours' counts and shares take in part of that weight."]}, "run_times": {"this_property": ["Our DFT code, r²SCAN single point with density of states, 2 runs (32 atoms, 4×4×4 k-mesh, 8×8×8 k-mesh for the density of states): 52 to 54 s each on 16 vCPUs (AMD EPYC).", "Of these, the runs added for the analysis of the shells (methods run: r²SCAN) used 14 vCPU-minutes.", "Of these, the runs added for the analysis of the band edges (methods run: r²SCAN) used 14 vCPU-minutes.", "A calculation may also rest on runs that weren't added for it."]}}